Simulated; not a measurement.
{"formula": "RbHgAuSe2", "space_group": "P2/c", "property": "Mössbauer parameters", "of": {"nucleus": "197Au"}, "method": {"name": "r²SCAN+rVV10", "program": "dft", "known_error": "Those of linear gold(I) were 11 to 38% too small, and those of square-planar gold(III) up to 1.9 mm/s off, most of all where the measured one is near zero."}, "notes": ["Spin–orbit coupling is left out, which can move the gradients at and beside Hg and Au. In our tests it moved some heavy elements' by next to nothing, and Bi's in Bi₂Se₃ by over half.", "The line was fitted to shifts from −1.47 to +2.45 mm/s, so one outside that range may be further off.", "The remaining notes are on the crystal's structure and ground state.", "The gap in r²SCAN+rVV10 is typically 20 to 30% too narrow, by our tests."], "values": {"sites": {"Au": {"isomer_shift_mm_per_s": null, "quadrupole_splitting_mm_per_s": -5.32, "Vzz_1e21_V_per_m2": -49.7, "asymmetry": 0.22, "Vzz_axis": "towards a neighbouring Se"}}}, "structure": {"cell": {"a": 7.13, "b": 6.034, "c": 7.304, "beta": 107.99}, "sites": [["Rb", "2e", 0, 0.2885, 0.25], ["Hg", "2f", 0.5, 0.0153, 0.25], ["Au", "2b", 0.5, 0.5, 0], ["Se", "4g", 0.2612, 0.2028, 0.9265]], "relaxed_in": "r²SCAN+rVV10", "starting_structure": "a calculated one from the Alexandria database"}, "ground_state": {"method": "r²SCAN+rVV10", "program": "dft", "energy_above_hull_meV_per_atom": 25, "magnetic_order": "none"}, "notes_on_the_results": {"notes": ["The parameters are for atoms at rest. Velocities are for the γ ray of 77.3 keV. The splitting has the sign of eQVzz, for the ground level's tabulated quadrupole moment Q of +547 mb (Stone, IAEA, INDC(NDS)-0833, 2021).", "At Au the isomer shift comes out as +2.61 mm/s.", "By Löwdin's projections in the DFT code, Au's d orbitals hold 9.73 electrons, and dxy + dx²−y² − (dxz + dyz)/2 − dz² is +0.22, with z along the axis of Vzz. These counts move charge from anions to cations, so they compare only between sites with like neighbours, and to about 0.03 electron. A positive imbalance makes Vzz more positive, but uneven p orbitals, which aren't counted, often outweigh it.", "The isomer shift is against a source in Pt, from the density at the nucleus by a straight line that is fitted to the measured shifts of 12 sites. It misses those by nearly a fifth of their range, so the shift isn't given as a value."]}, "run_times": {"this_property": ["r²SCAN+rVV10 single point with electric field gradients (10 atoms, 120 k-points): 34 s on 4 vCPUs (Intel Xeon).", "r²SCAN+rVV10 single point (10 atoms, 120 k-points): 58 s on 4 vCPUs (Intel Xeon).", "Together these used 6.1 vCPU-minutes."]}}